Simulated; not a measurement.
{"formula": "TaV2Rh", "space_group": "P4_2/mmc", "property": "electric field gradients and quadrupole couplings", "method": {"name": "r²SCAN", "program": "dft", "known_error": "In our tests on 74 crystals, 83 quadrupole couplings of various elements lay typically 10% from the measured ones, and within 25% four times in five, though small ones can be far off."}, "notes": ["The gradients are for atoms at rest. Vzz is the tensor's principal value of largest size. A coupling is the size of eQVzz/h, for the isotope's tabulated quadrupole moment Q (Stone, IAEA, INDC(NDS)-0833, 2021).", "Spin–orbit coupling is left out, which can move the gradients at and beside Ta. In our tests it moved some heavy elements' by next to nothing, and Bi's in Bi₂Se₃ by over half."], "caution": "Some of these results are doubtful; see the notes after them.", "structure": {"cell": {"a": 4.842, "c": 5.021}, "sites": [["Ta", "2e", 0, 0, 0.25], ["V", "4k", 0.2517, 0.5, 0.5], ["Rh", "2c", 0, 0.5, 0]], "relaxed_in": "r²SCAN", "starting_structure": "a calculated one from the Open Quantum Materials Database"}, "values": {"sites": {"Ta": {"Vzz_1e21_V_per_m2": 25.2, "asymmetry": 0.0, "isotope": "181Ta", "quadrupole_coupling_size_MHz": 1932, "highest_NQR_line_MHz": 414}, "V": {"Vzz_1e21_V_per_m2": -2.05, "asymmetry": 0.38, "Vzz_axis": "at right angles to c", "isotope": "51V", "quadrupole_coupling_size_MHz": 2.57, "highest_NQR_line_MHz": 0.544}, "Rh": {"Vzz_1e21_V_per_m2": -2.63, "asymmetry": 0.09}}}, "ground_state": {"method": "r²SCAN", "program": "dft", "energy_above_hull_meV_per_atom": 79, "magnetic_order": "none"}, "notes_on_the_results": {"notes": ["By Löwdin's projections, V's d orbitals hold 3.91 electrons, and dxy + dx²−y² − (dxz + dyz)/2 − dz² is +0.16, with z along the axis of Vzz. These counts move charge from anions to cations, so they compare only between sites with like neighbours, and to about 0.03 electron. A positive imbalance makes Vzz more positive, but uneven p orbitals, which aren't counted, often outweigh it.", "At Ta and Rh, a coarser mesh of k-points may change the gradient by up to a quarter, or by 0.04 × 10²¹ V/m² where it is small."]}, "run_times": {"this_property": ["r²SCAN single point with electric field gradients (8 atoms, 3,168 k-points): 18 s on 16 vCPUs (Intel Xeon).", "r²SCAN single point with electric field gradients (8 atoms, 1,568 k-points): 42 s on 4 vCPUs (Intel Xeon).", "r²SCAN single point (8 atoms, 700 k-points): 30 s on 4 vCPUs (Intel Xeon).", "Together these used 9.6 vCPU-minutes."]}}